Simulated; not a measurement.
{"material": "amorphous SiO₂/largely crystalline HfO₂ with an oxide layer of 75% Y and 25% Ta", "family": "dipole layers between amorphous silica and largely crystalline hafnia", "design": {"dopant": "Y", "codopant": "Ta", "share": 25}, "added_cations_1e14_per_cm2": {"Ta": 1.81, "Y": 5.44}, "method": "Learned potentials made this structure. NEP89 quenched the two films, and PET-MAD relaxed them, and then, with every mass set to 25 u, melted the middle of the stack at 5000 K, held it at 3200 K for 4.5 ps, cooled it to 1400 K in 9 ps and then to 100 K, and relaxed it. r²SCAN at 500 eV (PAW, Γ point, dipole correction) then relaxed it for up to 12 steps, towards 0.12 eV/Å. Atoms tagged 0 stayed where the potentials put them, and those tagged 2 moved as one body. The undoped stacks' and crystalline oxides' values were calculated beforehand in the DFT code, with the same PAW files. A threshold shift is the vacuum step of a blank, which is the same stack with a layer of HfO₂, less this stack's.", "check_against_measurements": "This method missed its check: for six elements, differences between mean shifts were 0.32 V off, where 0.25 was allowed and predicting no change gives 0.44. That supports a large change's direction, and not its size. The other quantities are unchecked. Measured with Y alone, in other stacks: −0.14 V for 0.1 nm of its oxide, and −0.22 V for 0.7 nm (Zheng et al., IEEE Transactions on Electron Devices, 2022).", "limits": "There is no silicon channel, gate metal or fixed charge, and the layer was put at the interface by hand. The potentials have no explicit long-range electrostatics. PET-MAD's energies favour large dipoles more than r²SCAN's do, so it probably exaggerates differences between layers. The slab's free faces can set its gap. The melt's height is fixed by an assumed volume for each oxide, which the added thickness mostly repeats.", "note": "This is one small glass. Its step scatters from glass to glass by 0.6 to 1.2 V, depending on the layer, so only the mean of many is a prediction. A state's shares are as the DFT code divides it among the atoms, and another division would give other shares.", "zero_of_the_shifts": "The blank only adds HfO₂ to HfO₂, which should shift nothing, yet its vacuum step lies 0.26 ± 0.05 V from that of the stack with no layer, for an unknown cause. So the zero of these shifts is unsure by about that much, and those from the blank were mostly more negative than the measured ones. This layer's mean shift is negative from the blank and positive from the stack with no layer, so the calculation doesn't show which way it moves a threshold.", "threshold_shift_of_all_cells_V": {"mean": -0.205, "standard_error": 0.072, "cells": 128, "mean_from_the_stack_with_no_layer": 0.06}, "r2SCAN": {"vacuum_step_hafnia_less_silica_eV": -1.195, "slab_gap_eV": 4.578, "highest_filled_state_shares": {"Si": 0.0, "O": 0.96, "Hf": 0.04, "Ta": 0.0, "Y": 0.0}, "lowest_empty_state_shares": {"Si": 0.0, "O": 0.41, "Hf": 0.58, "Ta": 0.0, "Y": 0.01}, "threshold_shift_V": -0.646, "largest_force_left_eV_per_angstrom": 0.504, "dopants": {"Ta": {"effective_coordination_number": 4.74, "oxygen_bond_angstrom": 1.923, "share_of_its_oxygens_on_Si": 0.2, "share_of_its_oxygens_on_Hf": 0.4}, "Y": {"effective_coordination_number": 5.32, "oxygen_bond_angstrom": 2.268, "share_of_its_oxygens_on_Si": 0.33, "share_of_its_oxygens_on_Hf": 0.54}}, "Si_O_Si_bridges": 45, "oxygens_on_one_Si": 7, "O_O_bonds": 0}, "structure_from_the_learned_potentials": {"cell_angstrom": [10.5, 10.5, 29.0], "elements": "Si O O O O Si Si O O O Si O Si O O Si Si O Si Si O O O O O O O Si O O Si O O O O O O O Si O Si Si O O Si O Si O O O O Si O O O O Si O O O Si O O Si O O Si O O Si Si Si O O O O Hf O O Hf Hf O O O O O Hf O O O O O Hf O O O Hf O O O O O O Hf O O Hf Hf Hf O O O O O Hf O O Hf Hf Hf O O Hf O O Hf O O O O Hf Hf O O Hf O Hf O Hf Hf O Hf Hf O O O O O O O Ta O Ta Y Y Y O O Y O O O O Y O Y", "tags": "1111101001001000110101010100110100111100100110101001001000011110010110111121112112111211121211222122111121221212211111122222212121221122221222221111111111111111111111", "positions_angstrom": [[7.695, 5.775, 9.995], [6.355, 6.519, 10.604], [0.904, 7.346, 11.312], [6.424, 1.997, 13.504], [9.171, 2.701, 10.998], [1.683, 9.349, 5.914], [10.075, 7.334, 10.382], [3.358, 4.165, 8.509], [4.925, 0.256, 5.671], [9.071, 8.616, 10.684], [9.61, 0.079, 6.098], [5.833, 0.377, 8.138], [3.432, 1.853, 11.373], [0.012, 7.313, 8.79], [5.95, 8.423, 5.342], [5.747, 9.278, 8.408], [7.893, 2.7, 9.957], [3.246, 3.406, 11.884], [7.364, 8.308, 6.186], [6.357, 1.144, 12.119], [2.105, 6.207, 7.757], [0.595, 4.006, 12.305], [8.967, 1.576, 5.92], [9.57, 10.49, 14.806], [4.511, 8.769, 7.463], [5.373, 8.77, 9.89], [7.072, 8.589, 7.769], [4.584, 9.181, 5.868], [10.005, 2.149, 13.555], [1.747, 0.503, 14.406], [1.116, 0.447, 8.219], [4.664, 0.939, 12.033], [8.209, 4.13, 6.61], [3.106, 8.949, 5.191], [8.74, 8.52, 13.337], [2.493, 5.794, 12.534], [6.71, 1.873, 10.701], [10.247, 10.369, 12.037], [8.014, 2.541, 6.842], [8.266, 6.064, 8.51], [8.835, 9.497, 12.043], [0.682, 6.831, 7.385], [0.907, 7.991, 6.307], [2.236, 9.249, 12.021], [4.897, 7.328, 10.532], [1.533, 2.036, 8.204], [0.222, 1.037, 14.539], [8.243, 2.182, 8.414], [1.675, 4.938, 10.203], [2.145, 10.183, 7.226], [6.48, 2.259, 6.434], [1.24, 10.34, 11.354], [10.131, 0.107, 7.655], [10.202, 5.732, 6.729], [7.442, 10.395, 12.092], [7.892, 6.78, 6.017], [8.597, 5.654, 6.961], [3.987, 2.076, 7.244], [8.492, 9.428, 5.778], [9.07, 6.094, 10.823], [2.011, 4.512, 11.747], [3.877, 6.448, 9.619], [7.312, 4.208, 9.992], [5.31, 1.259, 6.875], [0.48, 10.253, 5.22], [3.638, 1.867, 9.784], [3.064, 2.584, 8.442], [1.167, 10.317, 9.726], [2.186, 7.741, 13.949], [2.675, 5.5, 9.077], [2.299, 7.464, 12.303], [9.661, 3.294, 12.438], [1.987, 1.234, 11.733], [7.533, 2.779, 19.954], [2.182, 9.367, 21.996], [0.512, 0.228, 20.135], [7.467, 9.482, 18.381], [3.97, 8.054, 19.467], [9.18, 9.367, 21.994], [3.896, 9.269, 17.766], [2.251, 6.853, 19.638], [3.932, 9.041, 23.808], [1.928, 8.195, 17.921], [3.932, 5.554, 20.137], [0.36, 1.988, 15.87], [2.177, 1.394, 21.794], [0.461, 4.308, 18.363], [0.535, 5.5, 20.036], [5.563, 8.691, 14.306], [5.681, 4.115, 21.994], [7.305, 3.455, 15.872], [9.182, 4.119, 21.998], [5.625, 6.786, 19.591], [7.3, 7.978, 19.811], [3.93, 1.348, 23.748], [0.43, 6.6, 23.759], [3.932, 10.48, 22.278], [4.119, 0.172, 15.976], [7.431, 6.599, 23.754], [2.182, 4.118, 21.993], [0.442, 8.007, 19.97], [9.231, 0.266, 18.25], [3.912, 0.321, 20.162], [5.659, 1.496, 19.722], [0.434, 3.789, 23.808], [7.391, 0.22, 20.095], [5.681, 7.894, 23.384], [0.43, 10.482, 22.279], [7.47, 4.169, 18.499], [7.43, 3.789, 23.809], [0.452, 2.766, 19.851], [0.43, 9.042, 23.807], [9.179, 1.395, 21.797], [3.978, 2.799, 19.7], [4.029, 4.05, 18.111], [9.17, 8.301, 18.192], [5.63, 0.15, 18.14], [9.242, 1.684, 19.662], [9.118, 6.898, 19.689], [9.18, 7.895, 23.385], [9.182, 6.646, 21.8], [3.932, 6.598, 23.756], [5.68, 2.643, 23.384], [5.678, 1.394, 21.798], [0.43, 1.348, 23.75], [2.236, 1.598, 19.688], [7.429, 9.04, 23.808], [2.414, 5.559, 18.018], [5.679, 6.642, 21.801], [0.466, 4.942, 16.335], [9.181, 2.643, 23.383], [2.18, 7.896, 23.388], [9.099, 5.506, 18.266], [7.369, 5.466, 20.138], [0.431, 5.234, 22.285], [5.682, 9.365, 21.992], [3.932, 5.232, 22.283], [7.432, 1.348, 23.755], [0.364, 9.432, 18.557], [7.432, 5.231, 22.282], [2.18, 6.646, 21.803], [2.181, 2.644, 23.38], [7.432, 10.482, 22.281], [3.931, 3.79, 23.808], [7.526, 9.85, 16.302], [10.426, 8.163, 15.891], [4.18, 3.068, 16.293], [8.602, 4.185, 13.31], [9.232, 3.079, 17.94], [3.752, 8.02, 16.142], [5.732, 7.466, 15.646], [4.005, 7.629, 11.857], [8.807, 8.771, 15.25], [6.498, 4.164, 14.061], [5.965, 1.478, 16.25], [1.689, 6.873, 16.034], [2.194, 0.245, 18.046], [5.935, 2.748, 18.084], [3.506, 9.494, 14.079], [5.698, 5.349, 18.113], [2.116, 2.989, 18.033], [5.328, 5.818, 14.92], [5.82, 8.095, 17.648], [9.478, 3.616, 15.549], [7.646, 7.227, 15.594], [2.499, 1.663, 16.278]]}, "structure_after_r2SCAN": {"cell_angstrom": [10.5, 10.5, 29.0], "elements": "Si O O O O Si Si O O O Si O Si O O Si Si O Si Si O O O O O O O Si O O Si O O O O O O O Si O Si Si O O Si O Si O O O O Si O O O O Si O O O Si O O Si O O Si O O Si Si Si O O O O Hf O O Hf Hf O O O O O Hf O O O O O Hf O O O Hf O O O O O O Hf O O Hf Hf Hf O O O O O Hf O O Hf Hf Hf O O Hf O O Hf O O O O Hf Hf O O Hf O Hf O Hf Hf O Hf Hf O O O O O O O Ta O Ta Y Y Y O O Y O O O O Y O Y", "tags": "1111101001001000110101010100110100111100100110101001001000011110010110111121112112111211121211222122111121221212211111122222212121221122221222221111111111111111111111", "positions_angstrom": [[7.78, 5.792, 10.017], [6.399, 6.485, 10.568], [0.981, 7.46, 11.266], [6.596, 1.993, 13.517], [9.301, 2.508, 10.899], [1.683, 9.349, 5.914], [10.127, 7.417, 10.372], [3.358, 4.165, 8.509], [4.925, 0.256, 5.671], [9.137, 8.714, 10.598], [9.61, 0.079, 6.098], [5.833, 0.377, 8.138], [3.515, 1.949, 11.351], [0.012, 7.313, 8.79], [5.95, 8.423, 5.342], [5.747, 9.278, 8.408], [7.965, 2.684, 9.953], [3.325, 3.485, 11.933], [7.364, 8.308, 6.186], [6.467, 1.198, 12.106], [2.105, 6.207, 7.757], [0.69, 3.81, 12.371], [8.967, 1.576, 5.92], [10.418, 10.179, 15.101], [4.511, 8.769, 7.463], [5.399, 8.751, 9.886], [7.072, 8.589, 7.769], [4.584, 9.181, 5.868], [9.98, 1.89, 13.521], [2.084, 0.713, 14.077], [1.116, 0.447, 8.219], [4.739, 1.038, 12.06], [8.209, 4.13, 6.61], [3.106, 8.949, 5.191], [8.992, 8.67, 13.263], [2.347, 5.85, 12.684], [6.723, 1.946, 10.694], [10.422, 10.393, 11.971], [8.014, 2.541, 6.842], [8.266, 6.064, 8.51], [8.98, 9.599, 11.955], [0.682, 6.831, 7.385], [0.907, 7.991, 6.307], [2.472, 9.333, 11.77], [4.951, 7.272, 10.453], [1.533, 2.036, 8.204], [0.548, 1.003, 14.488], [8.243, 2.182, 8.414], [1.73, 4.995, 10.283], [2.145, 10.183, 7.226], [6.48, 2.259, 6.434], [1.38, 10.395, 11.258], [10.131, 0.107, 7.655], [10.202, 5.732, 6.729], [7.604, 10.503, 11.999], [7.892, 6.78, 6.017], [8.597, 5.654, 6.961], [3.987, 2.076, 7.244], [8.492, 9.428, 5.778], [9.129, 6.193, 10.838], [2.023, 4.538, 11.83], [3.937, 6.432, 9.509], [7.497, 4.214, 10.072], [5.31, 1.259, 6.875], [0.48, 10.253, 5.22], [3.752, 1.948, 9.771], [3.064, 2.584, 8.442], [1.195, 10.278, 9.665], [2.432, 8.03, 13.759], [2.675, 5.5, 9.077], [2.391, 7.554, 12.199], [9.725, 3.073, 12.368], [2.045, 1.338, 11.561], [7.924, 2.956, 19.321], [2.635, 9.556, 21.398], [0.956, 0.423, 19.531], [7.874, 9.683, 17.865], [4.358, 8.234, 18.974], [9.634, 9.556, 21.397], [4.255, 9.601, 17.423], [2.628, 7.107, 19.06], [4.385, 9.23, 23.211], [2.312, 8.393, 17.364], [4.419, 5.712, 19.531], [0.748, 2.144, 15.623], [2.631, 1.583, 21.197], [0.95, 4.442, 17.847], [0.954, 5.718, 19.47], [5.916, 9.042, 13.809], [6.134, 4.304, 21.397], [7.751, 3.832, 15.75], [9.635, 4.308, 21.4], [6.103, 7.006, 19.013], [7.848, 8.173, 19.242], [4.384, 1.537, 23.151], [0.883, 6.789, 23.161], [4.386, 10.669, 21.68], [4.525, 0.579, 15.508], [7.885, 6.788, 23.156], [2.636, 4.308, 21.395], [0.776, 8.248, 19.311], [9.595, 0.458, 17.726], [4.321, 0.439, 19.5], [6.104, 1.721, 19.152], [0.887, 3.978, 23.21], [7.825, 0.428, 19.554], [6.134, 8.084, 22.787], [0.883, 10.671, 21.681], [7.894, 4.333, 17.857], [7.883, 3.978, 23.212], [0.937, 2.952, 19.302], [0.884, 9.232, 23.21], [9.632, 1.584, 21.2], [4.419, 2.99, 19.319], [4.511, 4.299, 17.744], [9.589, 8.491, 17.342], [6.077, 0.32, 17.641], [9.668, 1.89, 19.105], [9.58, 7.054, 19.047], [9.634, 8.084, 22.787], [9.636, 6.835, 21.203], [4.386, 6.788, 23.159], [6.134, 2.832, 22.786], [6.132, 1.583, 21.2], [0.884, 1.538, 23.153], [2.686, 1.786, 19.11], [7.882, 9.229, 23.211], [2.859, 5.766, 17.536], [6.132, 6.831, 21.203], [1.152, 4.821, 15.827], [9.634, 2.833, 22.786], [2.633, 8.085, 22.79], [9.596, 5.67, 17.612], [7.848, 5.675, 19.521], [0.885, 5.423, 21.688], [6.135, 9.554, 21.394], [4.385, 5.422, 21.685], [7.885, 1.537, 23.157], [0.79, 9.711, 17.892], [7.885, 5.42, 21.685], [2.633, 6.835, 21.206], [2.634, 2.833, 22.782], [7.886, 10.671, 21.683], [4.384, 3.979, 23.21], [7.805, 9.953, 15.8], [10.722, 7.397, 15.217], [4.712, 3.594, 15.529], [8.67, 4.028, 13.124], [9.707, 3.252, 17.47], [4.196, 8.438, 15.725], [6.066, 7.864, 15.199], [4.049, 7.481, 11.773], [9.31, 8.529, 15.137], [6.37, 4.326, 14.217], [6.505, 1.384, 15.688], [2.262, 6.78, 15.527], [2.588, 0.469, 17.458], [6.195, 2.946, 17.532], [3.806, 9.743, 13.743], [6.153, 5.578, 17.555], [2.71, 3.192, 17.53], [5.448, 6.272, 14.513], [6.224, 8.302, 17.25], [9.874, 3.829, 15.151], [7.902, 7.227, 15.321], [3.003, 2.169, 15.607]]}, "run_times": ["melt and quench of 2 cells with the learned potential PET-MAD, 64 runs (166 atoms): 3,038 to 5,411 s each on 4 vCPUs (AMD EPYC).", "r²SCAN relaxation, 128 runs (166 atoms): 117 to 782 s each on 16 vCPUs (AMD EPYC, Intel Xeon).", "HSE06 single point, 4 runs (166 atoms): 373 to 841 s each on 16 vCPUs (AMD EPYC, Intel Xeon)."]}